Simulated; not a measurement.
{"formula": "C12H8O14Sr2", "space_group": "P-1", "property": "effective masses", "method": {"name": "r²SCAN+rVV10 without spin–orbit coupling or phonons, as the bare bands' conductivity masses, averaged over each edge's carriers at 300 K", "program": "The DFT code and BoltzTraP2 26.3.1"}, "notes": ["A carrier's mass is the harmonic mean over directions.", "The distance to the next band is the least at one k-point, among the states within 0.1 eV of the edge.", "Values are capped at 50 mₑ. A heavier mass is only rough, and the interpolation's noise can make it far too light.", "Coordinates of k are in the reciprocal axes of the conventional cell.", "The remaining notes are on the crystal's structure and ground state.", "The gap in r²SCAN+rVV10 is typically 20 to 30% too narrow, by our tests."], "caution": "Some of these results are doubtful; see the notes after them.", "structure": {"cell": {"a": 7.002, "b": 7.718, "c": 7.965, "alpha": 99.12, "beta": 107.92, "gamma": 103.03}, "sites": [["Sr", "2i", 0.1628, 0.3507, 0.3682], ["H", "2i", 0.1208, 0.9075, 0.3912], ["H", "2i", 0.158, 0.6646, 0.1381], ["H", "2i", 0.385, 0.6879, 0.2752], ["H", "2i", 0.4414, 0.2899, 0.9362], ["C", "2i", 0.027, 0.9333, 0.0616], ["C", "2i", 0.291, 0.0291, 0.6392], ["C", "2i", 0.3515, 0.6638, 0.7122], ["C", "2i", 0.3948, 0.0065, 0.8232], ["C", "2i", 0.4246, 0.8401, 0.857], ["C", "2i", 0.4693, 0.1636, 0.9659], ["O", "2i", 0.0195, 0.7768, 0.9857], ["O", "2i", 0.0745, -0.0023, 0.2303], ["O", "2i", 0.1715, 0.5582, 0.6776], ["O", "2i", 0.1631, 0.8791, 0.5174], ["O", "2i", 0.2401, 0.6125, 0.2293], ["O", "2i", 0.3261, 0.1811, 0.6063], ["O", "2i", 0.4767, 0.629, 0.638]], "relaxed_in": "r²SCAN+rVV10", "starting_structure": "a measured one from the Crystallography Open Database"}, "values": {"electron_mass_mₑ": 7.1, "electron_masses_by_direction_mₑ": {"at 3° from [101]": 2.6, "at 13° from [1−1−1]": 43, "at 17° from the normal to the ac plane": "over 50"}, "electron_density_of_states_mass_mₑ": 8.9, "effective_density_of_conduction_states_at_300_K_per_cm3": 6.7e+20, "conduction_bottom_at": "zone-boundary point k = (0.5, 0, 0)", "distance_to_the_next_conduction_band_eV": 1.04, "hole_mass_mₑ": 2.6, "hole_masses_by_direction_mₑ": {"at 2° from [011]": 1.2, "normal to the bc plane": 3.2, "at 3° from [01−1]": 16}, "hole_density_of_states_mass_mₑ": 3.1, "effective_density_of_valence_states_at_300_K_per_cm3": 1.3e+20, "valence_top_at": "zone-boundary point k = (0, 0, 0.5)", "distance_to_the_next_valence_band_eV": 0.14}, "ground_state": {"method": "r²SCAN+rVV10", "program": "dft", "energy_above_hull_meV_per_atom": 104, "magnetic_order": "none"}, "notes_on_the_results": {"notes": ["Electrons, whose edge lies at the zone-boundary point k = (0.5, 0, 0): 2.63 mₑ at 3° from [101], 42.9 at 13° from [1−1−1] and 52 at 17° from the normal to the ac plane, with a harmonic mean of 7.10. Their density-of-states mass, with all bands and valleys, is 8.92 mₑ. At the edge's own wavevector, the next band lies 1.14 eV higher. Among the states within 0.1 eV of the edge, that vertical distance falls to about 1.04 eV."], "on_the_method": {"known_error": "We have no test on bands as narrow as its electrons', whose masses depend strongly on the functional, and whose real carriers often hop as small polarons, while in our tests the holes' masses of nine semiconductors were 13% off HSE06's."}}, "run_times": {"this_property": ["r²SCAN+rVV10 single point with band energies, 5 runs (36 atoms, 36 k-points): from 19 s (bands at 82 k-points) to 51 s (bands at 307 k-points) on 16 vCPUs (AMD EPYC), summing to 2.5 min.", "BoltzTraP2, band interpolation and Boltzmann transport (36 atoms, 3 bands, 461 irreducible k-points): 7 s on 4 vCPUs (AMD EPYC).", "Together these used 41 vCPU-minutes."]}}